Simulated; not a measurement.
{"formula": "SrRh6Sn3Sb", "space_group": "P-6m2", "property": "electric field gradients and quadrupole couplings", "method": {"name": "r²SCAN", "program": "dft", "known_error": "In our tests on 74 crystals, 83 quadrupole couplings of various elements lay typically 10% from the measured ones, and within 25% four times in five, though small ones can be far off."}, "notes": ["The gradients are for atoms at rest. Vzz is the tensor's principal value of largest size. A coupling is the size of eQVzz/h, for the isotope's tabulated quadrupole moment Q (Stone, IAEA, INDC(NDS)-0833, 2021). A site's number counts its element's sites in the structure's order.", "Spin–orbit coupling is left out, which can move the gradients at and beside Sn and Sb. In our tests it moved some heavy elements' by next to nothing, and Bi's in Bi₂Se₃ by over half."], "caution": "Some of these results are doubtful; see the notes after them.", "structure": {"cell": {"a": 7.587, "c": 4.074}, "sites": [["Sr", "1a", 0, 0, 0], ["Rh", "3j", 0.532, 0.468, 0], ["Rh", "3k", 0.2051, 0.7949, 0.5], ["Sn", "3k", 0.8037, 0.1963, 0.5], ["Sb", "1c", "1/3", "2/3", 0]], "relaxed_in": "r²SCAN", "starting_structure": "a calculated one, made by putting other elements into a structure from the Materials Project or the Crystallography Open Database and relaxing it with the learned potential PET-OMat"}, "values": {"sites": {"Sr": {"Vzz_1e21_V_per_m2": -2.67, "asymmetry": 0.0, "isotope": "87Sr", "quadrupole_coupling_size_MHz": 19.7, "highest_NQR_line_MHz": 3.28}, "Rh1": {"Vzz_1e21_V_per_m2": 1.73, "asymmetry": 0.24}, "Rh2": {"Vzz_1e21_V_per_m2": -4.0, "asymmetry": 0.09}, "Sn": {"Vzz_1e21_V_per_m2": 12.6, "asymmetry": 0.59}, "Sb": {"Vzz_1e21_V_per_m2": 1.92, "asymmetry": 0.0, "Vzz_axis": "along c", "isotope": "121Sb", "quadrupole_coupling_size_MHz": 25.2, "highest_NQR_line_MHz": 7.56}}}, "ground_state": {"method": "r²SCAN", "program": "dft", "energy_above_hull_meV_per_atom": 0, "magnetic_order": "none"}, "notes_on_the_results": {"notes": ["At Sb, a coarser mesh of k-points changes the gradient by 7%.", "By Löwdin's projections, Sb's p orbital along the axis of Vzz holds 1.03 electrons, and the two across it 1.07 each on average. These counts move charge from anions to cations, so they compare only between sites with like neighbours, and to about 0.03 electron. In our tests an imbalance of under 0.2 electron followed the gradient poorly.", "At Sr, Rh1, Rh2 and Sn, a coarser mesh of k-points may change the gradient by up to a quarter, or by 0.04 × 10²¹ V/m² where it is small."]}, "run_times": {"this_property": ["r²SCAN single point with electric field gradients (11 atoms, 1,296 k-points): 18 s on 16 vCPUs (AMD EPYC).", "r²SCAN single point with electric field gradients (11 atoms, 588 k-points): 37 s on 4 vCPUs (AMD EPYC).", "r²SCAN single point (11 atoms, 588 k-points): 46 s on 4 vCPUs (AMD EPYC).", "Together these used 10 vCPU-minutes."]}}